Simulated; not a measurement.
{"formula": "PtRhTe2", "space_group": "Amm2", "property": "Bader charges", "method": {"name": "r²SCAN, with Bader's analysis of the density", "program": "our DFT code", "known_error": "In our tests on over 100 crystals, our DFT code's and VASP's mean charges of an element differed by 0.01 e in the median, and by about 0.3 e at most, in perchlorates, where our DFT code's match a calculation with all the electrons."}, "notes": ["Sites are numbered by element in the order of the structure's list, and are given only where an element's atoms differ by 0.05 e or more.", "A Bader charge is not an oxidation state: in a salt it's usually smaller, and in an alloy it also counts how the atoms share the space.", "Our own script averages the atoms' charges, and gives any maximum of the density on a bond between two like atoms of a non-metal or metalloid to those atoms.", "Electrons between the atoms, as in an electride, count as an atom's unless the density has a maximum there.", "The values leave out spin–orbit coupling."], "values": {"mean_charges_e": {"Pt": -0.52, "Rh": -0.19, "Te": 0.36}, "charges_of_unlike_sites_e": {"Te1": 0.38, "Te2": 0.33}, "mean_basin_volumes_Å3": {"Pt": 22.6, "Rh": 19.6, "Te": 24.7}}, "structure": {"cell": {"a": 5.005, "b": 4.837, "c": 7.567}, "sites": [["Pt", "2a", 0, 0, 0], ["Rh", "2b", 0.5, 0, 0.2069], ["Te", "2a", 0, 0, 0.3462], ["Te", "2b", 0.5, 0, 0.8595]], "relaxed_in": "r²SCAN", "starting_structure": "a calculated one from the Alexandria database"}, "ground_state": {"method": "r²SCAN", "program": "our DFT code", "energy_above_hull_meV_per_atom": 151, "magnetic_order": "none"}, "run_times": {"this_property": ["Our DFT code, r²SCAN single point with Bader charges (4 atoms, 2,400 k-points): 88 s on 4 vCPUs (Intel Xeon)."]}}